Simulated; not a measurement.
{"property": "formation energy and charge levels of a defect in a 2D semiconductor or insulator", "host": "monolayer WSe₂ (2H) under 2% biaxial tension", "formula": "WSe2", "defect": "an adatom of K", "symbol": "K_ad", "series": ["Adatoms on monolayer WSe₂ under 2% biaxial tension, with what is put in changing", "K_ad in monolayer WSe₂, with the biaxial strain changing"], "method": "Plane-wave PAW DFT in our DFT code, on a free-standing monolayer that repeats only in its plane, with no symmetry and no vibrations. r²SCAN+rVV10 made 68 rough relaxations in a cell of 48 sites at one k-point, from different sites, remade bonds, random moves and net spins, and from the lowest neutral shapes among 120 relaxations in a learned potential. The search had no starts from the learned potential PET-MAD. In 3,051 other cases its starts gave a neutral form over 0.1 eV (4% of a typical gap) below the other first starts' in 1.0%, and such a form of another defect in 2.4%. That test covered only neutral states. r²SCAN+rVV10 relaxed the lowest few at each charge in the main cell of 108 sites at Γ, and HSE06, which has no dispersion here, relaxed the lowest few of those, and each charge's shape at the next. r²SCAN+rVV10 also tried HSE06's lowest. rev-vdW-DF2 relaxed only r²SCAN+rVV10's lowest, or failing that HSE06's. Each of these three functionals has its own lattice, which is strained and held. Forces were brought under 0.025 eV/Å. The charges from −2 to +2 were tried. The screened hybrid is a single point on HSE06's structure. It is r²SCAN with a share of exact exchange that follows the sheet's calculated screening, from 6% at short range to 100% at long range. Spin–orbit coupling is only in the values that name it, which are single points with any moment along the normal. Each listed charge's lowest state in the main cell was tested by our DFT code's search for lower electronic states. A charged cell is corrected to a lone defect by our own form of the dielectric-slab correction (after Komsa and others, Phys. Rev. X 4, 031044), with r²SCAN+rVV10's static polarisabilities and the far atoms' potentials.", "lab_check_and_known_error": "This kind missed its lab check for levels, sites and ionisation energies, and passed it for the type of doping. The levels were measured by tunnelling in Mo and W dichalcogenides on substrates, while these sheets are free, and are themselves uncertain by 0.1 to 0.35 eV. With spin–orbit shifts added, HSE06's one-electron levels missed 21 measured depths by 0.30 eV on average (14% of the gap, against a mark of 10%), mostly by being shallower, and ordered 87% of clearly different pairs rightly. Its charge transition levels missed 12 by 0.29 eV (15%), the screened hybrid's by 0.27 (14%), and both ordered only 55% rightly. HSE06 had the measured type of doping in 24 of 26 cases, and the site, shape or spin in 10 of 14, some of them measured on thicker crystals, and two hosts' ionisation energies missed by 3% on average. Before doubtful measurements were set aside those were 25 of 29, 10 of 15 and, for three hosts, 6%. No formation energy was checked against a measurement. In r²SCAN+rVV10, and mostly in Mo and W dichalcogenides, a cell about twice as large moved formation energies and levels by 0.02 eV on average (under 1% of the mean energy or gap), though a shallow carrier's can move by 0.2. In that functional VASP repeated 49 formation energies to 0.02 eV on average (0.7% of their mean size), and 99 levels to under 0.01 eV (0.3% of the gap). In 59 cases from across this kind, a search with three times the starts found an HSE06 state that was over 0.1 eV lower (4% of a typical gap) at 10 of 195 charges, by up to 0.85 eV, though at none in a Mo or W dichalcogenide.", "definitions": "A defect counts as named while its guests stay near their sites and no other atom leaves its own by most of a bond. Other defects of the same atoms, such as swaps, weren't searched in full. Charge transition levels are thermodynamic, between the lowest shapes and spins found at each charge, and include the weakly screened energy of charging a sheet in vacuum. Of the band gaps, only the screened hybrid's and G₀W₀'s have that energy too, so a level just beyond another method's edge (a negative depth) can be inside a free sheet's gap. The screened hybrid's depths can be a few tenths of an eV too large, as its gap is mostly wider than G₀W₀'s and lacks spin–orbit coupling. A substrate or a dielectric would narrow the gap, and make donors and acceptors shallower. A carrier spreads over the cell if its mean weight on the outer half of the atoms is over 60% of that on all. A charge that is only such a carrier isn't counted, and a method that doesn't hold a charge has no value for its levels. A defect that is positive at mid-gap acts as a donor, and one that is negative as an acceptor, while a neutral one may still be a deep trap. There two charges are given where a level lies within 0.1 eV, and a neutral defect's spread carrier counts as given up. The screening length is 2π times the in-plane polarisability. One-electron levels are Kohn–Sham eigenvalues above that method's valence band, aligned by the far atoms with no charge correction. They're among the ten bands on either side of the last filled one, less those that spread over the cell. Without spin or spin–orbit coupling each holds two electrons. HSE06's solid reservoirs have r²SCAN+rVV10's cells, which are scaled to its own minimum unless they hold layers, chains or molecules. In a limit that is rich in one of the host's elements, the monolayer sets the other's, and no further compound is considered. A method in which the monolayer is unstable against its elements has no such limits. Heights count from the bent sheet, and nearest atoms are in Å from the defect's middle, with z along the normal. Moments are Hirshfeld's. A small v is a vacancy.", "notes": ["At the charge +2, r²SCAN+rVV10 didn't hold a further hole at the defect.", "At the charge -1, r²SCAN+rVV10 didn't hold a further electron at the defect.", "At the charge -2, r²SCAN+rVV10 didn't hold a further electron at the defect."], "host_values": {"lattice_constants_Å": {"HSE06": [3.353], "r²SCAN+rVV10": [3.365], "rev-vdW-DF2": [3.37]}, "bonds_in_HSE06_Å": {"W–Se": [2.54]}, "band_gap_eV": {"HSE06": 1.79, "screened hybrid": 2.29, "r²SCAN+rVV10": 1.46, "rev-vdW-DF2": 1.37, "r²SCAN+rVV10 with spin–orbit coupling": 1.17}, "valence_band_from_the_vacuum_eV": {"HSE06": -5.56, "screened hybrid": -5.84, "r²SCAN+rVV10": -5.44, "rev-vdW-DF2": -5.41, "r²SCAN+rVV10 with spin–orbit coupling": -5.17}, "static_screening_length_in_r²SCAN+rVV10_Å": 45.5, "formation_energy_eV_per_formula_unit": {"HSE06": -1.91, "r²SCAN+rVV10": -1.59, "rev-vdW-DF2": -1.45}}, "formation_energy_when_neutral_eV": {"caution": "Some of these results are doubtful; see the notes after them.", "from bcc K": {"HSE06": -0.43, "r²SCAN+rVV10": -0.76, "rev-vdW-DF2": -0.54}, "notes_on_the_results": {"caution": ["A carrier spreads over the cell, so this value depends on the cell's size. In r²SCAN+rVV10 it moves by +0.29 eV from Γ to the zone's boundary."]}}, "energy_released_as_the_free_neutral_atom_joins_the_sheet_eV": {"HSE06": 1.27, "r²SCAN+rVV10": 1.68, "rev-vdW-DF2": 1.37}, "charge_with_the_Fermi_level_at_mid_gap": {"HSE06": "+1", "screened hybrid": "+1", "r²SCAN+rVV10": "+1", "rev-vdW-DF2": "+1"}, "charges_stable_within_the_gap": {"HSE06": [1, 0], "screened hybrid": [1, 0]}, "charge_transition_levels": [{"transition": "(+1/0)", "caution": "Some of these results are doubtful; see the notes after them.", "from_the_vacuum_eV": {"HSE06": -4.18, "screened hybrid": -4.23, "r²SCAN+rVV10": -4.33, "rev-vdW-DF2": -4.37, "r²SCAN+rVV10 with spin–orbit coupling": -4.34}, "above_the_valence_band_eV": {"HSE06": 1.38, "screened hybrid": 1.62, "r²SCAN+rVV10": 1.11, "rev-vdW-DF2": 1.04, "r²SCAN+rVV10 with spin–orbit coupling": 0.83}, "below_the_conduction_band_eV": {"HSE06": 0.41, "screened hybrid": 0.67, "r²SCAN+rVV10": 0.34, "rev-vdW-DF2": 0.33, "r²SCAN+rVV10 with spin–orbit coupling": 0.33}, "notes_on_the_results": {"caution": ["A carrier spreads over the cell, so this is a shallow, band-like level whose depth is mostly set by the cell's size, above all in the screened hybrid. In r²SCAN+rVV10 it moves by +0.29 eV from Γ to the zone's boundary."]}}], "agreement_of_the_methods": "HSE06, r²SCAN+rVV10 and rev-vdW-DF2 agree on the sign of the formation energy from the elements, and span 0.33 eV, or 43% of the largest. HSE06, screened hybrid, r²SCAN+rVV10 and rev-vdW-DF2 agree on its charge at mid-gap. From the vacuum, the 4 functionals' (+1/0) levels span 0.19 eV, or 11% of HSE06's gap.", "states": [{"charge": 1, "method": "HSE06", "net_spin_μB": 0, "structure": "One K lies 2.71 Å beyond the sheet's outer plane of atoms, in line with a site of W along the normal, with 3 Se at 3.34 Å and 1 W at 4.34 Å.", "Bader_charges_e": ["K +0.91"], "one_electron_levels_in_the_gap_eV": {"HSE06": [], "r²SCAN+rVV10 with spin–orbit coupling": []}, "charge_correction_eV": 1.05, "nearest_atoms": ["K 0.00 0.00 4.36", "Se -1.69 -0.98 1.65", "Se 1.69 -0.98 1.64", "Se 0.00 1.95 1.64", "W 0.00 0.00 0.02"], "next_states_found": [{"higher_by_eV": {"HSE06": 0.03}, "net_spin_μB": 0, "structure": "One K lies 2.75 Å beyond the sheet's outer plane of atoms, in a hollow, with 3 Se at 3.38 Å."}]}, {"charge": 0, "method": "HSE06", "net_spin_μB": 1, "structure": "One K lies 2.56 Å beyond the sheet's outer plane of atoms, in line with a site of W along the normal, with 3 Se at 3.24 Å and 1 W at 4.19 Å.", "largest_moments_μB": ["W 0.13", "W 0.08", "W 0.08", "W 0.08", "W 0.08", "W 0.08", "W 0.08"], "Bader_charges_e": ["K +0.89"], "electrons_spread_over_the_cell": 1, "one_electron_levels_in_the_gap_eV": {"HSE06": [], "r²SCAN+rVV10 with spin–orbit coupling": []}, "nearest_atoms": ["K 0.00 0.00 4.20", "Se -1.70 -0.98 1.63", "Se 1.70 -0.98 1.63", "Se 0.00 1.96 1.63", "W 0.00 0.00 0.01"], "next_states_found": [{"higher_by_eV": {"HSE06": 0.03}, "net_spin_μB": 1, "structure": "One K lies 2.58 Å beyond the sheet's outer plane of atoms, in a hollow, with 3 Se at 3.25 Å."}]}], "lowest_neutral_shapes_of_the_search": [{"method": "r²SCAN+rVV10, roughly, in the small cell", "above_the_lowest_eV": 0.0, "net_spin_μB": 1, "structure": "One K lies 2.48 Å beyond the sheet's outer plane of atoms, in line with a site of W along the normal, with 3 Se at 3.19 Å and 1 W at 4.11 Å."}, {"method": "r²SCAN+rVV10, roughly, in the small cell", "above_the_lowest_eV": 0.04, "net_spin_μB": 1, "structure": "One K lies 2.48 Å beyond the sheet's outer plane of atoms, in a hollow, with 3 Se at 3.17 (×2) and 3.19 Å."}], "run_times": ["r²SCAN+rVV10 single point in our DFT code (48 atoms): 22 s on 4 vCPUs (AMD EPYC).", "r²SCAN+rVV10 rough relaxations of the search, up to eight in turn, in our DFT code, 14 runs (49 atoms): 47 to 10,562 s each on 4 vCPUs (AMD EPYC 9755).", "relaxations with a learned potential, and not DFT (49 atoms): 2 s on one shared H100.", "r²SCAN+rVV10 single point in our DFT code, 4 runs (108 to 109 atoms): 34 to 351 s each on 16 vCPUs (AMD EPYC, AMD EPYC 9755).", "r²SCAN+rVV10 relaxation in our DFT code, 9 runs (109 atoms): 95 to 1,594 s each on 16 vCPUs (AMD EPYC 9755, Intel Xeon 6975P-C).", "HSE06 single point in our DFT code (108 atoms): 14 s on one H200.", "HSE06 relaxation in our DFT code, 6 runs (109 atoms): 12 to 31 s each on one H100.", "HSE06 search for a lower electronic state in our DFT code, 4 runs (109 atoms): 46 to 135 s each on one H100.", "r²SCAN+rVV10 search for a lower electronic state in our DFT code, 4 runs (109 atoms): 751 to 2,482 s each on 16 vCPUs (AMD EPYC 9755).", "screened hybrid single point in our DFT code (108 atoms): 32 s on one H200.", "screened hybrid single point with a search for a lower electronic state in our DFT code, 2 runs (109 atoms): 43 to 307 s each on one H100.", "rev-vdW-DF2 single point in our DFT code (108 atoms): 33 s on 16 vCPUs (AMD EPYC).", "rev-vdW-DF2 relaxation with a search for a lower electronic state in our DFT code, 2 runs (109 atoms): 105 to 357 s each on 16 vCPUs (AMD EPYC 9755).", "r²SCAN+rVV10 spin–orbit single point in our DFT code (108 atoms): 16 s on one H200.", "r²SCAN+rVV10 spin–orbit single point with a search for a lower electronic state in our DFT code, 2 runs (109 atoms): 22 to 117 s each on one H100."]}